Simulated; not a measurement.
{"formula": "Cs2LiRhBr6", "space_group": "P-3m1", "property": "electric field gradients and quadrupole couplings", "method": {"name": "r²SCAN+rVV10", "program": "dft", "known_error": "In our tests on 74 crystals, 83 quadrupole couplings of various elements lay typically 10% from the measured ones, and within 25% four times in five, though small ones can be far off."}, "notes": ["The gradients are for atoms at rest. Vzz is the tensor's principal value of largest size. A coupling is the size of eQVzz/h, for the isotope's tabulated quadrupole moment Q (Stone, IAEA, INDC(NDS)-0833, 2021).", "The remaining notes are on the crystal's structure and ground state.", "In our tests on compounds of Rh, Ir, Pd, Pt or Au with oxygen or a halogen, the gap in r²SCAN+rVV10 was typically 30 to 50% narrower than HSE06's, which may itself be too wide."], "structure": {"cell": {"a": 7.434, "c": 6.305}, "sites": [["Cs", "2d", "1/3", "2/3", 0.2502], ["Li", "1a", 0, 0, 0], ["Rh", "1b", 0, 0, 0.5], ["Br", "6i", 0.1592, 0.8408, 0.7291]], "relaxed_in": "r²SCAN+rVV10", "starting_structure": "a calculated one, made by putting other elements into a structure from the Materials Project or the Crystallography Open Database and relaxing it with the learned potential PET-OMat"}, "values": {"sites": {"Cs": {"Vzz_1e21_V_per_m2": 4.53, "asymmetry": 0.0, "isotope": "133Cs", "quadrupole_coupling_size_MHz": 0.375, "highest_NQR_line_MHz": 0.08}, "Li": {"Vzz_1e21_V_per_m2": 0.022, "asymmetry": 0.0, "isotope": "7Li", "quadrupole_coupling_size_MHz": 0.022, "highest_NQR_line_MHz": 0.011}, "Rh": {"Vzz_1e21_V_per_m2": 0.21, "asymmetry": 0.0}, "Br": {"Vzz_1e21_V_per_m2": 38.6, "asymmetry": 0.12, "Vzz_axis": "towards a neighbouring Rh", "isotope": "79Br", "quadrupole_coupling_size_MHz": 288, "highest_NQR_line_MHz": 144}}}, "ground_state": {"method": "r²SCAN+rVV10", "program": "dft", "energy_above_hull_meV_per_atom": 0, "magnetic_order": "none"}, "notes_on_the_results": {"notes": ["Among the atoms of Br, Vzz lies along 3 different directions.", "By Löwdin's projections, Br's p orbital along the axis of Vzz holds 1.58 electrons, and the two across it 1.89 each on average. These counts move charge from anions to cations, so they compare only between sites with like neighbours, and to about 0.03 electron. In our tests such counts followed large changes of a gradient, but not always those of about 10%."]}, "run_times": {"this_property": ["r²SCAN+rVV10 single point with electric field gradients (10 atoms, 150 k-points): 20 s on 4 vCPUs (Intel Xeon).", "r²SCAN+rVV10 single point (10 atoms, 150 k-points): 21 s on 4 vCPUs (Intel Xeon).", "Together these used 2.7 vCPU-minutes."]}}